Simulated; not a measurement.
{"series": "K in conducting borides, oxides and phosphides, on a metal's site", "what_changes": "the host", "about": "These values are gathered from the members' own records, and the series may have further members that aren't given here. A pair of members is compared in the methods that have both. The methods disagree on it if two put it in opposite orders, each by more than any stated margin, and it's otherwise too close to tell if one is within that margin. Signs are counted likewise. A percentage is null where the mean size is within the margin. Agreement between methods doesn't show that they're right.", "quantities": [{"quantity": "the solution energy from the guest's element, with the replaced atom going to its own pure element, in eV", "methods_and_checks": ["Calculated in the DFT code at 0 K, at r²SCAN's structures, which began from a learned potential's search. The other methods are single points. These solution energies haven't been checked against measurements."], "members": [{"member": "TiB₂ (Ti site)", "note": "Its own record lists a doubt.", "r²SCAN": 9.57, "PBEsol": 9.53, "RPBE": 9.47, "optB86b-vdW": 9.13}, {"member": "ZrB₂ (Zr site)", "note": "Its own record lists a doubt.", "r²SCAN": 7.23, "PBEsol": 7.38, "RPBE": 7.44, "optB86b-vdW": 7.01}, {"member": "NbB₂ (Nb site)", "note": "Its own record lists a doubt.", "r²SCAN": 5.33, "PBEsol": 5.36, "RPBE": 5.62, "optB86b-vdW": 4.98}, {"member": "MoP (Mo site)", "r²SCAN": 5.31, "PBEsol": 5.41, "RPBE": 5.46, "optB86b-vdW": 5.0}, {"member": "HfB₂ (Hf site)", "note": "Its own record lists a doubt.", "r²SCAN": 7.26, "PBEsol": 7.29, "RPBE": 7.25, "optB86b-vdW": 6.9}, {"member": "TaB₂ (Ta site)", "note": "Its own record lists a doubt.", "r²SCAN": 4.56, "PBEsol": 4.53, "RPBE": 4.73, "optB86b-vdW": 4.15}, {"member": "IrO₂ (Ir site)", "r²SCAN": 2.96, "PBEsol": 2.4, "RPBE": 2.08, "optB86b-vdW": 2.27}], "agreement": {"margin": 0.05, "all methods": {"on_each_member's_sign": {"agree": 7, "disagree": 0}, "on_each_pair's_order": {"agree": 19, "disagree": 0, "too_close_to_tell": 2}}, "PBEsol against r²SCAN": {"on_each_member's_sign": {"agree": 7, "disagree": 0}, "on_each_pair's_order": {"agree": 19, "disagree": 0, "too_close_to_tell": 2}, "mean_difference": -0.0457, "mean_absolute_difference_as_percent_of_the_mean_size": 2.2, "mean_absolute_difference_in_changes_between_members_as_percent_of_their_mean_size": 9.1}, "RPBE against r²SCAN": {"on_each_member's_sign": {"agree": 7, "disagree": 0}, "on_each_pair's_order": {"agree": 19, "disagree": 0, "too_close_to_tell": 2}, "mean_difference": -0.0243, "mean_absolute_difference_as_percent_of_the_mean_size": 4.3, "mean_absolute_difference_in_changes_between_members_as_percent_of_their_mean_size": 15.9}, "optB86b-vdW against r²SCAN": {"on_each_member's_sign": {"agree": 7, "disagree": 0}, "on_each_pair's_order": {"agree": 19, "disagree": 0, "too_close_to_tell": 2}, "mean_difference": -0.397, "mean_absolute_difference_as_percent_of_the_mean_size": 6.6, "mean_absolute_difference_in_changes_between_members_as_percent_of_their_mean_size": 6.4}}}, {"quantity": "the migration barrier of the guest and a vacancy as a pair, along the easiest direction, in eV", "methods_and_checks": ["Calculated in the DFT code at 0 K, at r²SCAN's structures, which began from a learned potential's search. The other methods are single points. In compounds, activation energies were on average 51% off the measured ones, and 9 of 10 were too high. That misses our mark for the values."], "members": [{"member": "TiB₂ (Ti site)", "note": "Its own record lists a doubt.", "r²SCAN": 5.17, "PBEsol": 5.24, "RPBE": 5.0, "optB86b-vdW": 5.09}, {"member": "ZrB₂ (Zr site)", "note": "Its own record lists a doubt.", "r²SCAN": 4.96, "PBEsol": 5.05, "RPBE": 4.9, "optB86b-vdW": 4.94}, {"member": "NbB₂ (Nb site)", "note": "Its own record lists a doubt.", "r²SCAN": 6.14, "PBEsol": 6.41, "RPBE": 5.98, "optB86b-vdW": 6.12}, {"member": "MoP (Mo site)", "note": "A host atom's hop limits the path, and atoms can take wrong sites well under its top. Cycles with two host atoms on wrong sites weren't tried, so the barrier is an upper bound. Its own record lists a doubt.", "r²SCAN": 3.97, "PBEsol": 4.05, "RPBE": 3.72, "optB86b-vdW": 3.88}, {"member": "HfB₂ (Hf site)", "note": "Its own record lists a doubt.", "r²SCAN": 5.4, "PBEsol": 5.44, "RPBE": 5.26, "optB86b-vdW": 5.34}, {"member": "TaB₂ (Ta site)", "note": "Its own record lists a doubt.", "r²SCAN": 6.42, "PBEsol": 6.69, "RPBE": 6.18, "optB86b-vdW": 6.34}, {"member": "IrO₂ (Ir site)", "note": "Its own record lists a doubt.", "r²SCAN": 4.71, "PBEsol": 4.46, "RPBE": 4.1, "optB86b-vdW": 4.34}], "agreement": {"margin": 0.05, "all methods": {"on_each_member's_sign": {"agree": 7, "disagree": 0}, "on_each_pair's_order": {"agree": 21, "disagree": 0}}, "PBEsol against r²SCAN": {"on_each_member's_sign": {"agree": 7, "disagree": 0}, "on_each_pair's_order": {"agree": 21, "disagree": 0}, "mean_difference": 0.0814, "mean_absolute_difference_as_percent_of_the_mean_size": 2.9, "mean_absolute_difference_in_changes_between_members_as_percent_of_their_mean_size": 19.2}, "RPBE against r²SCAN": {"on_each_member's_sign": {"agree": 7, "disagree": 0}, "on_each_pair's_order": {"agree": 21, "disagree": 0}, "mean_difference": -0.233, "mean_absolute_difference_as_percent_of_the_mean_size": 4.4, "mean_absolute_difference_in_changes_between_members_as_percent_of_their_mean_size": 18.3}, "optB86b-vdW against r²SCAN": {"on_each_member's_sign": {"agree": 7, "disagree": 0}, "on_each_pair's_order": {"agree": 21, "disagree": 0}, "mean_difference": -0.103, "mean_absolute_difference_as_percent_of_the_mean_size": 2.0, "mean_absolute_difference_in_changes_between_members_as_percent_of_their_mean_size": 11.4}}}, {"quantity": "the activation energy at a fixed concentration of vacancies, in eV", "methods_and_checks": ["Calculated in the DFT code at 0 K, at r²SCAN's structures, which began from a learned potential's search. The other methods are single points. In compounds, activation energies were on average 51% off the measured ones, and 9 of 10 were too high. That misses our mark for the values."], "members": [{"member": "TiB₂ (Ti site)", "note": "Its own record lists a doubt.", "r²SCAN": 5.37, "PBEsol": 5.42, "RPBE": 5.15, "optB86b-vdW": 5.27}, {"member": "ZrB₂ (Zr site)", "note": "Its own record lists a doubt.", "r²SCAN": 5.32, "PBEsol": 5.38, "RPBE": 5.18, "optB86b-vdW": 5.26}, {"member": "NbB₂ (Nb site)", "note": "Its own record lists a doubt.", "r²SCAN": 6.11, "PBEsol": 6.39, "RPBE": 5.97, "optB86b-vdW": 6.11}, {"member": "MoP (Mo site)", "note": "A host atom's hop limits the path, and atoms can take wrong sites well under its top. Cycles with two host atoms on wrong sites weren't tried, so the barrier is an upper bound. Its own record lists a doubt.", "r²SCAN": 3.55, "PBEsol": 3.66, "RPBE": 3.28, "optB86b-vdW": 3.49}, {"member": "HfB₂ (Hf site)", "note": "Its own record lists a doubt.", "r²SCAN": 5.98, "PBEsol": 6.0, "RPBE": 5.74, "optB86b-vdW": 5.85}, {"member": "TaB₂ (Ta site)", "note": "Its own record lists a doubt.", "r²SCAN": 6.42, "PBEsol": 6.71, "RPBE": 6.19, "optB86b-vdW": 6.35}, {"member": "IrO₂ (Ir site)", "note": "Its own record lists a doubt.", "r²SCAN": 3.92, "PBEsol": 3.74, "RPBE": 3.56, "optB86b-vdW": 3.6}], "agreement": {"margin": 0.05, "all methods": {"on_each_member's_sign": {"agree": 7, "disagree": 0}, "on_each_pair's_order": {"agree": 20, "disagree": 0, "too_close_to_tell": 1}}, "PBEsol against r²SCAN": {"on_each_member's_sign": {"agree": 7, "disagree": 0}, "on_each_pair's_order": {"agree": 20, "disagree": 0, "too_close_to_tell": 1}, "mean_difference": 0.09, "mean_absolute_difference_as_percent_of_the_mean_size": 2.7, "mean_absolute_difference_in_changes_between_members_as_percent_of_their_mean_size": 14.6}, "RPBE against r²SCAN": {"on_each_member's_sign": {"agree": 7, "disagree": 0}, "on_each_pair's_order": {"agree": 20, "disagree": 0, "too_close_to_tell": 1}, "mean_difference": -0.229, "mean_absolute_difference_as_percent_of_the_mean_size": 4.4, "mean_absolute_difference_in_changes_between_members_as_percent_of_their_mean_size": 6.9}, "optB86b-vdW against r²SCAN": {"on_each_member's_sign": {"agree": 7, "disagree": 0}, "on_each_pair's_order": {"agree": 20, "disagree": 0, "too_close_to_tell": 1}, "mean_difference": -0.106, "mean_absolute_difference_as_percent_of_the_mean_size": 2.0, "mean_absolute_difference_in_changes_between_members_as_percent_of_their_mean_size": 8.4}}}, {"quantity": "the binding energy of the lowest pair of the guest and a vacancy, positive where they attract, in eV", "methods_and_checks": ["Calculated in the DFT code at 0 K, at r²SCAN's structures, which began from a learned potential's search. The other methods are single points. In compounds, activation energies were on average 51% off the measured ones, and 9 of 10 were too high. That misses our mark for the values."], "members": [{"member": "TiB₂ (Ti site)", "note": "Its own record lists a doubt.", "r²SCAN": -0.2, "PBEsol": -0.18, "RPBE": -0.14, "optB86b-vdW": -0.18}, {"member": "ZrB₂ (Zr site)", "note": "Its own record lists a doubt.", "r²SCAN": -0.36, "PBEsol": -0.33, "RPBE": -0.28, "optB86b-vdW": -0.33}, {"member": "NbB₂ (Nb site)", "note": "Its own record lists a doubt.", "r²SCAN": 0.03, "PBEsol": 0.01, "RPBE": 0.02, "optB86b-vdW": 0.01}, {"member": "MoP (Mo site)", "note": "A host atom's hop limits the path, and atoms can take wrong sites well under its top. Cycles with two host atoms on wrong sites weren't tried, so the barrier is an upper bound. Its own record lists a doubt.", "r²SCAN": 0.42, "PBEsol": 0.39, "RPBE": 0.44, "optB86b-vdW": 0.39}, {"member": "HfB₂ (Hf site)", "note": "Its own record lists a doubt.", "r²SCAN": -0.58, "PBEsol": -0.56, "RPBE": -0.48, "optB86b-vdW": -0.51}, {"member": "TaB₂ (Ta site)", "note": "Its own record lists a doubt.", "r²SCAN": 0.0, "PBEsol": -0.02, "RPBE": -0.01, "optB86b-vdW": -0.01}, {"member": "IrO₂ (Ir site)", "note": "Its own record lists a doubt.", "r²SCAN": 0.79, "PBEsol": 0.72, "RPBE": 0.54, "optB86b-vdW": 0.74}], "agreement": {"margin": 0.05, "all methods": {"on_each_member's_sign": {"agree": 5, "disagree": 0, "too_close_to_tell": 2}, "on_each_pair's_order": {"agree": 20, "disagree": 0, "too_close_to_tell": 1}}, "PBEsol against r²SCAN": {"on_each_member's_sign": {"agree": 5, "disagree": 0, "too_close_to_tell": 2}, "on_each_pair's_order": {"agree": 20, "disagree": 0, "too_close_to_tell": 1}, "mean_difference": -0.01, "mean_absolute_difference_as_percent_of_the_mean_size": 8.8, "mean_absolute_difference_in_changes_between_members_as_percent_of_their_mean_size": 7.5}, "RPBE against r²SCAN": {"on_each_member's_sign": {"agree": 5, "disagree": 0, "too_close_to_tell": 2}, "on_each_pair's_order": {"agree": 20, "disagree": 0, "too_close_to_tell": 1}, "mean_difference": -0.00143, "mean_absolute_difference_as_percent_of_the_mean_size": 22.3, "mean_absolute_difference_in_changes_between_members_as_percent_of_their_mean_size": 22.0}, "optB86b-vdW against r²SCAN": {"on_each_member's_sign": {"agree": 5, "disagree": 0, "too_close_to_tell": 2}, "on_each_pair's_order": {"agree": 20, "disagree": 0, "too_close_to_tell": 1}, "mean_difference": 0.00143, "mean_absolute_difference_as_percent_of_the_mean_size": 9.7, "mean_absolute_difference_in_changes_between_members_as_percent_of_their_mean_size": 8.8}}}]}